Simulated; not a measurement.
{"formula": "BiVO2(SeO3)2", "space_group": "P2_1/c", "property": "the gap and the moments in a hybrid functional", "method": {"name": "a hybrid functional, starting from the crystal as relaxed in r²SCAN", "program": "dft", "settings": {"hybrid": "r2SCANh"}, "run_in": "r²SCANh", "as_run": ["The DFT code calculated the crystal as relaxed in r²SCAN, with no atom moved, in r²SCANh, which has 10% exact exchange at every range, with the rest of exchange and correlation from r²SCAN."], "in_general": "Bands and any moments are made self-consistent in the hybrid from the ground state's magnetic order, with atoms held and without spin–orbit coupling. The less a crystal screens, the more exact exchange it needs. In our tests against 125 nonmagnetic solids' measured gaps, HSE06 was mostly nearer where PBE0 gave under 5 eV, which averaged 0.5 too wide. PBE0 was nearer above. Beyond 6.5 eV both fell short. The DFT code gives the levels and the moments, and our own scripts find the band edges among them.", "caveats": ["Spin–orbit coupling, which is left out, may narrow this gap. In our tests on 266 insulators with bismuth, pooled over methods from PBE and r²SCAN to hybrids and G₀W₀, it took 0.45 eV off the gap in the median, and up to 1.7."]}, "notes": ["The DFT code calculated the crystal as relaxed in r²SCAN, with no atom moved, in r²SCANh, which has 10% exact exchange at every range, with the rest of exchange and correlation from r²SCAN."], "structure": {"cell": {"a": 6.836, "b": 7.13, "c": 27.323, "beta": 90.32}, "sites": [["Bi", "4e", 0.0726, 0.234, 0.2876], ["Bi", "4e", 0.3831, 0.7288, 0.3197], ["V", "4e", 0.3692, 0.0387, 0.5565], ["V", "4e", 0.394, 0.5216, 0.5583], ["Se", "4e", 0.0193, 0.2497, 0.4244], ["Se", "4e", 0.111, 0.2336, 0.1686], ["Se", "4e", 0.2096, 0.7488, 0.9565], ["Se", "4e", 0.4577, 0.7343, 0.1824], ["O", "4e", 0.0111, 0.5911, 0.8015], ["O", "4e", 0.0269, 0.564, 0.3033], ["O", "4e", 0.0424, 0.7373, 0.1352], ["O", "4e", 0.1065, 0.5617, 0.0522], ["O", "4e", 0.1122, 0.5586, 0.5561], ["O", "4e", 0.2006, 0.7443, 0.396], ["O", "4e", 0.3062, 0.2471, 0.0375], ["O", "4e", 0.3081, 0.2213, 0.2077], ["O", "4e", 0.3076, 0.7314, 0.2319], ["O", "4e", 0.3617, 0.5606, 0.4712], ["O", "4e", 0.3642, 0.558, 0.968], ["O", "4e", 0.3721, 0.0622, 0.3055], ["O", "4e", 0.373, 0.0947, 0.803], ["O", "4e", 0.4075, 0.0698, 0.6145], ["O", "4e", 0.4318, 0.0432, 0.1148], ["O", "4e", 0.4374, 0.7515, 0.5585]], "relaxed_in": "r²SCAN", "starting_structure": "a measured one from the Crystallography Open Database"}, "values": {"band_gap_by_r²SCANh_in_eV": 3.25}, "notes_on_the_results": {"notes": ["Band gap (r²SCANh): 3.25 eV, indirect, from a point near k = (0.5, 0.46, −0.1) to Γ. The least direct gap is 3.45 eV, at the zone-boundary point k = (0.5, 0, 0). Spin–orbit coupling, which is left out, may narrow this gap. In our tests on 266 insulators with bismuth, pooled over methods from PBE and r²SCAN to hybrids and G₀W₀, it took 0.45 eV off the gap in the median, and up to 1.7. r²SCAN's own gap is 2.53 eV, and its least direct gap is 2.71 eV. Here k is in the reciprocal axes of the conventional cell."]}, "run_times": {"this_calculation": ["r²SCANh single point with band energies (96 atoms, 9 k-points, bands at 3 k-points): 4.7 min on 32 vCPUs (Intel Xeon)."]}}